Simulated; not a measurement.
{"formula": "Ba2Au6Sn3", "space_group": "P-62m", "property": "plasma frequency and Fermi velocity", "method": {"name": "r²SCAN", "program": "The DFT code and BoltzTraP2 26.3.1", "known_error": "In our tests on 28 metals, its plasma frequencies missed the measured ones by 13% in the median and were mostly too high, most of all in the magnets Fe and FeSn, at 1.7 and 2.6 times the measured."}, "notes": ["BoltzTraP2 interpolated the bands from 160 irreducible k-points. The sums over the Fermi surface are at 300 K, without spin–orbit coupling. The plasma frequency is Drude's, unscreened. All electrons are taken to have one mean free path λ, which isn't calculated. Correlations that make electrons heavier are left out."], "values": {"plasma_frequency_eV": 3.61, "rms_fermi_velocity_1e5_m_per_s": 5.59, "resistivity_times_mean_free_path_1e-16_ohm_m2": 23.7, "lowest_plasma_frequency_eV": 3.41, "highest_plasma_frequency_eV": 3.97, "resistivity_times_mean_free_path_along_best_axis_1e-16_ohm_m2": 19.8, "resistivity_times_mean_free_path_along_worst_axis_1e-16_ohm_m2": 26.3}, "structure": {"cell": {"a": 8.245, "c": 4.956}, "sites": [["Ba", "2c", "1/3", "2/3", 0], ["Au", "3f", 0.1977, 0, 0], ["Au", "3g", 0.6592, 0, 0.5], ["Sn", "3g", 0.3282, 0, 0.5]], "relaxed_in": "r²SCAN", "starting_structure": "a calculated one from the Alexandria database"}, "ground_state": {"method": "r²SCAN", "program": "dft", "energy_above_hull_meV_per_atom": 55, "magnetic_order": "none"}, "notes_on_the_results": {"notes": ["The plasma frequency is 3.41 eV in the ab plane and 3.97 along c, with a root mean square of 3.61. On their own k-mesh, these sums have 0.42 states per eV and atom at the Fermi level.", "The resistivity times λ is 26.3 × 10⁻¹⁶ Ω m² in the ab plane and 19.8 along c, with a harmonic mean of 23.7."]}, "run_times": {"this_property": ["r²SCAN single point with band energies (11 atoms, 200 k-points, bands at 42 k-points): 44 s on 4 vCPUs (Intel Xeon).", "r²SCAN single point with band energies, 4 runs (11 atoms, 200 k-points): from 14 s (bands at 70 k-points) to 34 s (bands at 320 k-points) on 16 vCPUs (AMD EPYC), summing to 90 s.", "BoltzTraP2, band interpolation and Boltzmann transport, 3 runs (11 atoms): from 7 s (6 bands, 70 irreducible k-points) to 9 s (7 bands, 42 irreducible k-points) on 4 vCPUs (AMD EPYC), summing to 23 s.", "Together these used 28 vCPU-minutes."]}}